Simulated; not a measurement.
{"formula": "YCuS2", "space_group": "Pnma", "property": "point defect", "of": {"defect": "Mg on Cu's site"}, "method": {"name": "HSE06 supercell at one k-point, with the atoms held where r²SCAN left them after a search in PBEsol, and corrected for its size", "program": "VASP 6.6.1, with our DFT code for the band gap and the permittivities, and pydefect 0.10.1 for the correction", "known_error": "Twenty donors' levels were 0.13 eV from measured ones on average, but the eight deeper than 0.1 eV were 0.3 off and the worst 1.2."}, "notes": ["Charges from +1 to −3 were calculated, in a supercell of 64 atoms whose images lie 10.1 Å apart. There, at one mean-value k-point, away from Γ, VASP relaxed 20 defect structures with PBEsol, and then, with r²SCAN, the best at each charge that the defect held. A relaxation stops, often at its first step in the second functional, once it is predicted to gain under 4 meV more in the first or 8 meV in the second, and that gain is counted. One that runs out of steps may have up to 50 meV left. The size correction (after Kumagai and Oba) uses a static permittivity of 13.3 to 16.0 by axis.", "Only the nearest neighbours are listed, so longer bonds may be left out.", "The remaining notes are on the crystal's structure and ground state.", "r²SCAN puts Cu's and Ag's filled d levels too high, so such a compound's gap is typically 0.6 to 1.1 eV too narrow, and can close."], "caution": "Some of these results are doubtful; see the notes after them.", "structure": {"cell": {"a": 13.454, "b": 3.946, "c": 6.245}, "sites": [["Y", "4c", 0.1345, 0.25, 0.0023], ["Cu", "4c", 0.4565, 0.25, 0.1218], ["S", "4c", 0.2979, 0.25, 0.2562], ["S", "4c", 0.4612, 0.25, 0.7461]], "relaxed_in": "r²SCAN", "starting_structure": "a measured one from the Crystallography Open Database"}, "values": {"host_band_gap_eV": 2.67, "stable_charges": [1, 0], "further_charges_may_be_stable": true, "transition_levels": [{"charges": "+1/0", "above_valence_band_eV": null, "below_conduction_band_eV": null}]}, "ground_state": {"method": "r²SCAN", "program": "our DFT code", "energy_above_hull_meV_per_atom": 0, "magnetic_order": "none"}, "notes_on_the_results": {"notes": ["VASP then ran HSE06 on three of the defect's structures and on the perfect cell, with the atoms held. Those are the states that were stable in r²SCAN or might become so, and the hybrid hasn't tested any other charge. The valence-band top is the perfect cell's highest level, moved by r²SCAN's step from its k-point to the true top, and the gap of 2.7 eV is HSE06's by our DFT code.", "As the Fermi level rises through the gap, the defect's charge goes from +1 to 0. (+1/0) isn't settled: at a charge of 0, the search for a trapped electron found only one that has at most a quarter of its orbital on any one atom, and whose depth this method can't give. It isn't known whether the defect can turn negative.", "Counting from the valence-band top, the study from r²SCAN's energies, in the same gap, has (+1/0) not settled.", "At a charge of +1, it has 4 S at 2.34 to 2.47 Å and 2 Cu at 2.90 Å, where Cu had 4 S at 2.29 to 2.41 Å and 2 Cu at 2.75 Å.", "At a charge of −1 the extra electrons spread widely from each of the search's usual starting structures that settled in PBEsol, whose conduction band lies too low. A DX centre isn't ruled out.", "These further numbers aren't settled. By HSE06's own states, at +1, 0 and −1, (+1/0) lies 0.04 eV inside the conduction band. The energy of an electron in a wide orbital depends on the cell. At its one k-point, the perfect crystal's lowest empty level lies 0.47 eV above the conduction-band bottom, and the electron gains up to 0.10 eV by exchange with itself.", "HSE06 often makes so wide a gap too narrow, by a few tenths of an eV or, in the widest, by over 2 eV, so levels may lie further from one edge or both than is given, and one just inside the true gap may be missed.", "Another form of this crystal is 1 meV per atom lower, so this one may be unstable to a distortion that this supercell can't hold."]}, "run_times": {"this_property": ["Our DFT code, r²SCAN single point (16 atoms, 30 k-points): 10 s on 4 vCPUs (AMD EPYC).", "Our DFT code, HSE06 single point with band energies (16 atoms, 30 k-points, bands at 4 k-points): 1.8 min on 16 vCPUs (AMD EPYC).", "Our DFT code, r²SCAN single point with band energies (16 atoms, 64 k-points, bands at 4 k-points): 16 s on 4 vCPUs (AMD EPYC).", "Our DFT code, r²SCAN DFPT Γ-point phonons, permittivity and Born charges with their ground state (16 atoms, 48 k-points, further k-points of its own for the field's response): 88 s on 16 vCPUs (AMD EPYC).", "pydefect, finite-size charge corrections, 30 runs: 2 to 3 s each on 4 vCPUs, summing to 77 s.", "Its runs, timed or not, include those on the perfect crystal, and the semilocal search for the defect's structures."]}}